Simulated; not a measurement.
{"formula": "AsSeI", "space_group": "P2_1/c", "property": "a U for most anions' p and metals' d shells, and the gap", "method": {"name": "ACBN0, starting from the crystal as relaxed in r²SCAN+rVV10", "program": "Octopus 16.4; Quantum ESPRESSO 7.5", "run_in": "PBEsol+U by ACBN0", "as_run": ["Octopus calculated a U, less its J, for each shell below, from its own orbitals and occupations by ACBN0, self-consistently in PBEsol, without spin or spin–orbit coupling and with no atom moved."], "by_quantity": ["band gap: PBEsol with ACBN0's U's"], "in_general": "ACBN0 gives most anions' p shells and most metals' filled or filling d shells a U, from their Hartree–Fock energy, self-consistently in PBEsol without spin–orbit coupling. Its orbitals aren't orthogonalised, which can change gaps by 1 eV. A magnet starts from its ground state's order, and its orbitals' states aren't searched. On 67 crystals, four magnetic, our tests missed measured gaps by 0.5 eV on average, and by up to 2.4. Octopus calculates the U's and the bands, and Quantum ESPRESSO checks the gap with the same U's. Our own scripts read the gaps from them."}, "notes": ["Octopus calculated a U, less its J, for each shell below, from its own orbitals and occupations by ACBN0, self-consistently in PBEsol, without spin or spin–orbit coupling and with no atom moved.", "The band edges were sought on the k-mesh, and at the ground state's own edges and nearest valleys."], "structure": {"cell": {"a": 8.903, "b": 4.097, "c": 13.001, "beta": 130.51}, "sites": [["As", "4e", 0.2207, 0.1269, 0.3616], ["Se", "4e", 0.0882, 0.5458, 0.1853], ["I", "4e", 0.3587, -0.0036, 0.0808]], "relaxed_in": "r²SCAN+rVV10", "starting_structure": "a measured one from the Crystallography Open Database"}, "values": {"band_gap_by_ACBN0_in_eV": 1.35, "mean_U_of_the_most_electronegative_anion's_p_shell_by_ACBN0_in_eV": 1.3}, "notes_on_the_results": {"notes": ["Hubbard U: As 4p 0.95, I 5p 1.30 and Se 4p 0.99 eV. No other shell gets one. A state counts towards a U by its share on that shell, so the U is smaller, often by half, where the shell's band mixes with another.", "Band gap: those U's give 1.35 eV (Quantum ESPRESSO, which checks it, gives 1.36 eV). It is indirect, and the least direct one is 1.44 eV. In plain PBEsol, on the same structure, the gap is 1.24 eV."]}, "run_times": {"this_calculation": ["Octopus, PBEsol ACBN0 self-consistent DFT+U ground state with a second run without U (12 atoms, 16 k-points, 24×52×58 real-space grid): 16 min on 16 vCPUs (AMD EPYC)."]}}